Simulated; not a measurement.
{"formula": "CrN", "space_group": "F-43m", "property": "orbital make-up of the electronic states", "method": {"name": "r²SCAN, with Löwdin's projections of the states", "program": "our DFT code", "known_error": "In our tests on 61 crystals, our DFT code and VASP agreed within 0.05 eV on a centre and 1 point on a share nine times in ten, but another choice of orbitals often changes a share by 10 to 60% of itself, and typically moves a centre by 0.1 eV, or by 0.3 for an early metal's d and 0.7 for a metal's p."}, "notes": ["Our DFT code projects the states on free atoms' orbitals, made orthogonal by Löwdin's method, and our own script averages over energy, so counts and shares are approximate.", "A shell's centre is the mean energy of the middle 80% of its filled states, over all its element's atoms, and its marks are the means around their 10% and 90% points. Its count includes its share of the bonds, so a formally empty shell has one too.", "What a shell has below the lowest energy that is counted, as in the 2s bands of N, O and F, is left out, so its count can be short.", "Energies are from the Fermi level, and states are counted down to −12 eV. A shell may have gaps between its marks, so its centre is a mean and needn't be a level. Weight in a distant band can pull a mark far out, and the centre too.", "Densities of states are of both spins, and are converged to about 5%, except beside narrow peaks and in dips. Those at the Fermi level are averaged over about 0.1 eV, so beside a steep edge they take in its tail.", "The rest of the states lies in shells that aren't named, such as most elements' outer s, or in no orbital, as between the atoms. Most metals' empty p shells aren't projected on, so their neighbours' counts and shares take in part of that weight.", "The remaining notes are on the crystal's structure and ground state.", "r²SCAN can give a metal moments that are too large, or that the real one lacks, and can choose the wrong order."], "structure": {"cell": {"a": 4.39}, "sites": [["Cr", "4a", 0, 0, 0], ["N", "4c", 0.25, 0.25, 0.25]], "relaxed_in": "r²SCAN", "starting_structure": "a calculated one from the Alexandria database"}, "values": {"filled_shells": {"Cr 3d": {"electrons_per_atom": 4.5, "centre_eV": -3.21, "lower_mark_eV": -6.4, "upper_mark_eV": -0.7}, "N 2p": {"electrons_per_atom": 4.1, "centre_eV": -5.46, "lower_mark_eV": -6.8, "upper_mark_eV": -3.7}}, "states_at_the_fermi_level_per_eV_per_atom": 0.31, "mean_states_per_eV_per_atom_in_ranges_from_the_fermi_level": {"−1.5 to 0 eV": 0.34, "−0.3 to 0 eV": 0.37, "0 to 0.3 eV": 0.29, "0 to 1.5 eV": 0.6}, "shares_at_the_fermi_level_percent": {"Cr 3d": 74, "N 2p": 18, "the rest": 8}, "states_at_the_fermi_level_per_eV_per_atom_of_its_element": {"Cr 3d": 0.46, "N 2p": 0.11}}, "ground_state": {"method": "r²SCAN", "program": "our DFT code", "energy_above_hull_meV_per_atom": 194, "magnetic_order": "ferromagnetic"}, "notes_on_the_results": {"notes": ["Within 1.5 eV of the Fermi level the density of states, per eV and atom and averaged over about 0.1 eV, is highest (0.96) at +1.15 eV. Unaveraged, it is under 0.002, as in a gap or a very light band, from about −1.47 to −1.27 eV.", "The remaining notes are on the crystal's structure and ground state.", "The crystal lies 194 meV per atom above another structure of this formula, a measured one (COD 9016422) in space group Fm-3m."]}, "run_times": {"this_property": ["Our DFT code, r²SCAN single point with density of states (2 atoms, 14×14×14 k-mesh, 26×26×26 k-mesh for the density of states, spin-polarised): 18 s on 4 vCPUs (AMD EPYC)."]}}